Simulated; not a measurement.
{"formula": "CsK2TaTe4", "space_group": "I-42m", "property": "spin–orbit splittings at the band edges", "method": {"name": "r²SCAN with spin–orbit coupling", "program": "dft", "known_error": "In our tests on 11 semiconductors with no atom heavier than tellurium, r²SCAN's split-off energies were typically 5% under the measured ones (in Carrier and Wei, arXiv:cond-mat/0403409), while its gaps are usually too narrow, and its spin splittings have had only one test against measurement (Sakano et al., arXiv:1205.3005)."}, "notes": ["The bands, and so the gap, were made self-consistent with spin–orbit coupling, with no atom moved.", "Coordinates of k are in the reciprocal axes of the conventional cell.", "The remaining notes are on the crystal's structure and ground state.", "The gap in r²SCAN+rVV10 is typically 20 to 30% too narrow, by our tests.", "With spin–orbit coupling a gap in r²SCAN+rVV10 is usually too narrow, so it needn't be nearer the real one than the gap without."], "values": {"r²SCAN_gap_without_the_coupling_eV": 1.48, "r²SCAN_gap_with_the_coupling_eV": 1.38, "valence_top_at": "near k = (0.02, 0, 1)", "conduction_bottom_at": "near k = (0.02, 0, 1)", "valence_split_off_energy_eV": 0.42, "valence_spin_splitting_meV": 6, "valence_spin_splitting_coefficient_α_eV_Å": 0.17, "conduction_spin_splitting_meV": 3, "conduction_spin_splitting_coefficient_α_eV_Å": 0.1}, "structure": {"cell": {"a": 8.464, "c": 9.121}, "sites": [["Cs", "2a", 0, 0, 0], ["K", "4c", 0, 0.5, 0], ["Ta", "2b", 0, 0, 0.5], ["Te", "8i", 0.1794, 0.1794, 0.3347]], "relaxed_in": "r²SCAN+rVV10", "starting_structure": "a calculated one from the Open Quantum Materials Database"}, "ground_state": {"method": "r²SCAN+rVV10", "program": "dft", "energy_above_hull_meV_per_atom": 35, "magnetic_order": "none"}, "notes_on_the_results": {"notes": ["Without the coupling, the valence edge at the zone-boundary point k = (0, 0, 1) has three levels within 165 meV. With it, the second pair of levels there lies 109 meV lower than the first, and the third 496 meV lower. That fits one threefold level which the crystal field has split, with a split-off energy of 424 meV, though the levels' orbitals weren't examined.", "Without the coupling, the conduction edge isn't a threefold level that lies clear of the other bands, so it gets no split-off energy.", "Spins at the valence edge: the band's two branches lie 6.0 meV apart. The edge lies 0.017 Å⁻¹ from the zone-boundary point k = (0, 0, 1), where time reversal makes them meet, and 1.5 meV higher than the band there. Near that point they part by 2αk, with a linear coefficient α of 0.17 eV Å across [0 0 1] and next to nothing along it. The spins turn the opposite way to k as k goes round the point, in Dresselhaus's pattern. Their component along any one axis makes up at most 50% of their squared length, with each direction of k weighted by its splitting squared. Rashba's pattern makes up 0% of the spins' squared length, with the same weights.", "Spins at the conduction edge: the band's two branches lie 3.3 meV apart. The edge lies 0.017 Å⁻¹ from the zone-boundary point k = (0, 0, 1), where time reversal makes them meet, and under 1 meV lower than the band there. Near that point they part by 2αk, with a linear coefficient α of 0.10 eV Å across [0 0 1] and next to nothing along it. The spins turn the opposite way to k as k goes round the point, in Dresselhaus's pattern. Their component along any one axis makes up at most 50% of their squared length, with each direction of k weighted by its splitting squared. Rashba's pattern makes up 0% of the spins' squared length, with the same weights."]}, "run_times": {"this_property": ["r²SCAN single point, 2 runs (8 atoms): 7 s (3×3×3 k-mesh) and 15 s (5×5×5 k-mesh) on 4 vCPUs (AMD EPYC).", "r²SCAN single point with band energies, 2 runs (8 atoms, 3×3×3 k-mesh): 8 s (bands at 3 k-points) and 16 s (bands at 38 k-points) on 4 vCPUs (AMD EPYC).", "r²SCAN+SOC single point with band energies (8 atoms, 3×3×3 k-mesh, with a search for the band edges over many further k-points): 25 s on 16 vCPUs (AMD EPYC).", "Together these used 9.7 vCPU-minutes."]}}